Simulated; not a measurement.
{"formula": "Ti3Sn2O10", "space_group": "Cmm2", "property": "Seebeck coefficient against doping and temperature", "of": {"carriers": "electrons"}, "method": {"name": "Boltzmann equation at a constant relaxation time, on r²SCAN's bands with spin–orbit coupling", "program": "The DFT code and BoltzTraP2 26.3.1", "known_error": "In our only tests with gaps over 1 eV in r²SCAN, on three oxides and TiCoSb, whose gaps reach 2.2 eV, it fell short of all 14 measured coefficients, typically by a third. Our checks add no k-points between the lines that a note describes, so a value can occasionally be off by several times what they show, above all where many bands cross near an edge, as in a supercell."}, "notes": ["Each mass is that of one parabolic band with as many electrons and the same conductivity or Seebeck coefficient.", "The values without an axis are for grains of all orientations side by side.", "While one sign of carrier conducts, the coefficient depends on how the relaxation time changes with energy, and not on its length. The second set of values has scattering in proportion to the density of states, which in doped crystals missed measurements by more, nearly always falling short, and sometimes had the wrong sign.", "The highest power factor is sought among the dopings of 10¹⁷ to 10²¹ per cm³ that give the coefficient the carriers' own sign, and leave the Fermi level within 0.5 eV of the gap.", "Doping only moves the Fermi level in the static crystal's bands, which is crude at 10²¹ per cm³. Phonon drag and polarons are left out, and whether the crystal can be so doped or so heated isn't calculated.", "The remaining notes are on the crystal's structure and ground state.", "The gap in r²SCAN is typically 20 to 30% too narrow, by our tests."], "structure": {"cell": {"a": 6.591, "b": 6.597, "c": 15.296}, "sites": [["Ti", "2a", 0, 0, 0], ["Ti", "2a", 0, 0, 0.192], ["Ti", "2a", 0, 0, 0.3916], ["Ti", "2a", 0, 0, 0.591], ["Ti", "2b", 0, 0.5, 0.0917], ["Ti", "2b", 0, 0.5, 0.6894], ["Sn", "2a", 0, 0, 0.791], ["Sn", "2b", 0, 0.5, 0.2893], ["Sn", "2b", 0, 0.5, 0.4926], ["Sn", "2b", 0, 0.5, 0.8946], ["O", "4d", 0.297, 0, 0.3909], ["O", "4d", 0.2999, 0, 0.1869], ["O", "4d", 0.2999, 0, 0.5951], ["O", "4d", 0.3011, 0, 0.9993], ["O", "4d", 0.3088, 0, 0.7879], ["O", "4e", 0, 0.1876, 0.2906], ["O", "4e", 0, 0.1877, 0.4907], ["O", "4e", 0, 0.1913, 0.8978], ["O", "4e", 0, 0.1941, 0.0935], ["O", "4e", 0, 0.1994, 0.6858]], "relaxed_in": "r²SCAN", "starting_structure": "a calculated one from the Materials Project"}, "values": {"net_doping_per_cm3": [1e+18, 1e+19, 1e+20, 1e+21], "seebeck_coefficient_microvolt_per_K": {"300 K": [-514, -318, -140, -52], "600 K": [-615, -417, -228, -95], "900 K": [-684, -486, -293, -131]}, "seebeck_coefficient_with_scattering_by_density_of_states_microvolt_per_K": {"300 K": [-459, -264, -91, 13], "600 K": [-545, -348, -157, -11], "900 K": [-604, -406, -211, -43]}, "seebeck_coefficient_by_axis_microvolt_per_K": {"a": {"300 K": [-504, -308, -130, -23], "600 K": [-600, -402, -213, -98], "900 K": [-687, -489, -299, -165]}, "b": {"300 K": [-517, -322, -147, -63], "600 K": [-629, -432, -244, -102], "900 K": [-696, -498, -304, -133]}, "c": {"300 K": [-514, -318, -138, -45], "600 K": [-605, -407, -216, -82], "900 K": [-669, -471, -278, -116]}}, "conductivity_over_relaxation_time_1e18_per_ohm_m_s": {"300 K": [0.024, 0.24, 2.2, 13], "600 K": [0.019, 0.19, 1.8, 12], "900 K": [0.015, 0.15, 1.4, 10]}, "conductivity_over_relaxation_time_by_axis_1e18_per_ohm_m_s": {"a": {"300 K": [0.011, 0.11, 0.98, 4.3], "600 K": [0.0081, 0.081, 0.74, 4.2], "900 K": [0.0059, 0.059, 0.56, 4.0]}, "b": {"300 K": [0.029, 0.29, 2.8, 22], "600 K": [0.026, 0.25, 2.5, 20], "900 K": [0.021, 0.21, 2.0, 16]}, "c": {"300 K": [0.031, 0.31, 2.9, 14], "600 K": [0.024, 0.24, 2.3, 13], "900 K": [0.017, 0.17, 1.6, 11]}}, "fermi_level_above_the_conduction_band_bottom_eV": {"300 K": [-0.09, -0.03, 0.05, 0.22], "600 K": [-0.24, -0.12, 0.01, 0.2], "900 K": [-0.43, -0.25, -0.07, 0.16]}, "conductivity_mass_in_electron_masses": {"300 K": [1.2, 1.2, 1.3, 2.1], "600 K": [1.5, 1.5, 1.5, 2.3], "900 K": [1.9, 1.9, 2.0, 2.7]}, "seebeck_mass_in_electron_masses": {"300 K": [1.2, 1.2, 1.2, 1.8], "600 K": [1.3, 1.3, 1.3, 1.7], "900 K": [1.5, 1.5, 1.5, 1.7]}, "highest_power_factor_over_relaxation_time_1e10_W_per_m_K2_s": {"300 K": 4.4, "600 K": 11, "900 K": 18}, "doping_at_that_power_factor_per_cm3": {"300 K": 1e+20, "600 K": 4e+20, "900 K": 7e+20}, "seebeck_coefficient_at_that_power_factor_microvolt_per_K": {"300 K": -143, "600 K": -134, "900 K": -156}, "gap_of_these_bands_eV": 2.2}, "ground_state": {"method": "r²SCAN", "program": "dft", "energy_above_hull_meV_per_atom": 36, "magnetic_order": "none"}, "notes_on_the_results": {"notes": ["The bands have a gap of 2.20 eV, against a gap of 2.20 eV without spin–orbit coupling.", "The sums count the calculated bands' states within 1.2 eV of the band edges, with BoltzTraP2's limit on the Fermi function's argument (fd._FD_XMAX) set to 60. For the second set, our script finds the mean squared velocity at each energy in bins of 0.005 meV, on up to eight randomly shifted k-meshes.", "BoltzTraP2 interpolated the bands from 333 k-points that symmetry leaves distinct, and misses further points near the edges by about 1 meV. The crystal's lattice planes lie up to 15.3 Å apart, so each k-point near a band edge was put on a line of 16 across the zone, at right angles to those planes. As a check, the sums were repeated with lines of half as many, and with a Fourier series that is smoother from one line to the next, each time with other random shifts. That changes the given tables of Seebeck coefficients and conductivities by 2% or less, with a coefficient's size taken as at least 86 μV/K and at most 500."]}, "run_times": {"this_property": ["r²SCAN+SOC single point with band energies, 3 runs (30 atoms, 32 k-points): from 47 s (bands at 32 k-points) to 10 min (bands at 134 k-points) on 16 vCPUs, summing to 14 min.", "r²SCAN+SOC single point with band energies (30 atoms, 32 k-points, bands at 55 k-points): 5 s on one H100 GPU.", "r²SCAN+SOC single point with band energies (30 atoms, 32 k-points, bands at 9 k-points): 25 s on 16 vCPUs (AMD EPYC).", "BoltzTraP2, band interpolation and Boltzmann transport, 3 runs (30 atoms, 48 bands): from 45 s (182 irreducible k-points) to 64 s (333 irreducible k-points) on 4 vCPUs (AMD EPYC), summing to 2.8 min.", "Together these used 4.1 vCPU-hours and 5 s of an H100."]}}